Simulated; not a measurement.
{"formula": "La2MnN3", "space_group": "Immm", "property": "lattice thermal conductivity", "of": {"temperature_K": 600}, "method": {"name": "the phonons' Boltzmann equation with three-phonon, four-phonon and isotope scattering but none by spins, and wave-like tunnelling between branches, on forces from r²SCAN", "program": "The DFT code, phono3py 4.13 and FourPhonon 1.3, with our own scripts for the force constants", "known_error": "In our test of r²SCAN near 300 K on 44 crystals that are bonded in three dimensions, it lay typically 13% above single crystals' measured values and 50% above polycrystals', and one in ten was off by a factor of 2. None of those was a metal or a magnet, or held hydrogen."}, "notes": ["The crystal is taken as perfectly ordered, and any mixing of its elements on one kind of site, as in a solid solution, would usually lower the conductivity, and greatly if their masses differ widely.", "The conductivity is a mean over directions, for the perfect lattice as it is at 0 K, whether or not that survives to this temperature.", "The force constants were fitted to the forces in 76 randomly displaced supercells, without the long-range forces of Born charges, for which the crystal's gap in r²SCAN is too narrow.", "The strongest bonds set the cubic forces' share, which says little of a loosely held atom.", "The carriers' medians are weighted by the heat that each mode carries, and that of the free path needn't be the product of the other two. These medians follow whichever modes still carry the heat, so more scattering can raise them.", "Branches are counted from the lowest at each wavevector.", "The phonons' mesh has 1,950 wavevectors, and a listed mode's share of the heat is that of all its equivalent wavevectors together. The modes nearest Γ also stand for the longer waves that the mesh misses, so their shares, and those of the lowest frequencies, depend on the mesh.", "Tunnelling between branches is in the conductivity, and is left out of the shares of the heat and of the medians.", "The heat capacity and the diffusivity too are the vibrations' alone.", "Wavevectors q are in the reciprocal axes of the conventional cell.", "The remaining notes are on the crystal's structure and ground state.", "r²SCAN can choose the wrong magnetic order, or give one to a crystal that really has none."], "caution": "The crystal's structure or ground state is in some doubt; see the notes after the results.", "values": {"conductivity_W_per_m_K": 4.8, "conductivity_by_axis_W_per_m_K": {"a": 4.4, "b": 5.8, "c": 4.3}, "isotopically_pure_conductivity_W_per_m_K": 4.8, "conductivity_in_100_nm_grains_W_per_m_K": 3.9, "conductivity_by_axis_within_one_100_nm_grain_W_per_m_K": {"a": 3.8, "b": 4.8, "c": 3.2}, "frequency_below_which_heat_is_carried_in_100_nm_grains_cm-1": {"50%": 111, "90%": 361}, "percent_of_heat_by_the_lowest_three_branches_in_100_nm_grains": 53, "lattice_thermal_diffusivity_mm2_per_s": 1.9, "isochoric_heat_capacity_MJ_per_m3_K": 2.59, "heat_carriers": {"median_free_path_nm": 9.2, "median_speed_km_per_s": 3.1, "median_lifetime_ps": 3.4, "percent_of_heat_capacity_that_carries_half_the_heat": 2.7}, "frequency_below_which_heat_is_carried_cm-1": {"50%": 92, "90%": 319}, "percent_of_heat_by_frequency_cm-1": {"0 to 50": 24, "50 to 100": 31, "100 to 150": 17, "150 to 200": 7, "200 to 250": 5, "250 to 300": 5, "300 to 350": 3, "350 to 400": 2, "400 to 450": 1, "450 to 500": 2, "over 500": 4}, "percent_of_heat_by_branch": {"1": 17, "2": 26, "3": 18, "4": 5, "5": 6, "6": 3, "7 to 18": 24}, "modes_that_carry_the_most_heat": [{"branch": 2, "at": "q = (0, 0, 1/5)", "equivalent_wavevectors": 2, "frequency_cm-1": 20, "speed_km_per_s": 3.9, "lifetime_ps": 140, "percent_of_heat": 3.4}, {"branch": 2, "at": "q = (0, 1/13, 0)", "equivalent_wavevectors": 2, "frequency_cm-1": 26, "speed_km_per_s": 4.0, "lifetime_ps": 77, "percent_of_heat": 2.7}, {"branch": 3, "at": "q = (0, 1/13, 1/5)", "equivalent_wavevectors": 4, "frequency_cm-1": 54, "speed_km_per_s": 6.2, "lifetime_ps": 17, "percent_of_heat": 2.2}, {"branch": 3, "at": "q = (0, 0, 1/5)", "equivalent_wavevectors": 2, "frequency_cm-1": 32, "speed_km_per_s": 6.1, "lifetime_ps": 23, "percent_of_heat": 1.3}, {"branch": 3, "at": "q = (1/15, 1/13, 1/5)", "equivalent_wavevectors": 8, "frequency_cm-1": 61, "speed_km_per_s": 5.6, "lifetime_ps": 6.9, "percent_of_heat": 1.3}, {"branch": 3, "at": "q = (1/15, 0, 0)", "equivalent_wavevectors": 2, "frequency_cm-1": 32, "speed_km_per_s": 5.0, "lifetime_ps": 22, "percent_of_heat": 1.2}, {"branch": 2, "at": "q = (1/15, 1/13, 0)", "equivalent_wavevectors": 4, "frequency_cm-1": 32, "speed_km_per_s": 3.6, "lifetime_ps": 22, "percent_of_heat": 1.0}, {"branch": 3, "at": "q = (1/15, 1/13, 0)", "equivalent_wavevectors": 4, "frequency_cm-1": 52, "speed_km_per_s": 5.5, "lifetime_ps": 9.3, "percent_of_heat": 1.0}], "heat_capacity_weighted_anharmonic_linewidth_percent_of_frequency": 3.8, "cubic_forces_at_classical_thermal_displacements_percent_of_harmonic": 19, "four_phonon_percent_of_heat_carrying_phonons_scattering": 9, "tunnelling_percent_of_conductivity": 7}, "structure": {"cell": {"a": 3.624, "b": 3.911, "c": 12.909}, "sites": [["La", "4i", 0, 0, 0.3507], ["Mn", "2a", 0, 0, 0], ["N", "2d", 0.5, 0, 0.5], ["N", "4i", 0, 0, 0.1571]], "relaxed_in": "r²SCAN", "starting_structure": "a guess, made by putting other elements into another crystal's structure, and relaxing or resizing it with learned potentials"}, "ground_state": {"method": "r²SCAN", "program": "dft", "energy_above_hull_meV_per_atom": 0, "magnetic_order": "antiferromagnetic"}, "notes_on_the_results": {"notes": ["The forces are those of the antiferromagnetic state that was calculated, at 0 K. Its spins then have less symmetry than the crystal, so the fit averages the force constants over their domains, and misses the harmonic forces by 1.7%. Heat that the spins carry is left out, and so is their scattering of phonons. That scattering would lower the lattice's part, above all where the spins are disordered. In our test at 300 K, MnF₂, MnO and MnTe, and NiO and Fe₂O₃ with a U, came out at 0.7 to 1.4 times their measured conductivities, but Cr₂O₃ at 3.4 times.", "The conductivity would be 10% higher without four-phonon scattering, and 2% lower in the relaxation-time approximation.", "Our own correction for the longest sound waves, which phono3py's mesh samples poorly, gives 8% of the conductivity.", "The grains' walls are taken to scatter every phonon. The conductivity in grains includes 0.34 W/(m K) of tunnelling, which was calculated again with the walls' scattering added to the modes' widths. The values by axis within one grain include tunnelling.", "Tunnelling isn't calculated again for the mean values without four-phonon scattering and with one isotope of each element, but is held at 0.34 W/(m K).", "By the fitted force constants, the lowest optical mode at Γ is 103 cm⁻¹, moving the atoms mostly along a, with 96% of its kinetic energy on La; and the lowest mode of the waves that double the cell, at the zone-boundary point q = (0, 0, 1), is 77 cm⁻¹, moving the atoms mostly along a, with 95% of its kinetic energy on La. A mode can be low because its atoms are heavy, so these shares needn't show which atom is held most loosely.", "A separate calculation of its harmonic spectrum, by frozen waves, found no imaginary mode at its own wavevectors.", "The remaining notes are on the crystal's structure and ground state.", "Calculated moments can open a gap as narrow as this crystal's in one that is really a metal, as r²SCAN's do in TaSe₂, though a real gap may also be wider."]}, "run_times": {"this_property": ["Drawing of randomly displaced supercells: 2 s on 4 vCPUs (AMD EPYC).", "r²SCAN single point, 80 runs (spin-polarised): from 29 s (36 atoms, 30 k-points) to 2.4 min (60 atoms, 45 k-points) on 16 vCPUs, summing to 80 min.", "phono3py and FourPhonon, phonon Boltzmann transport with three-phonon scattering and randomly sampled four-phonon processes, after a fit of force constants to given forces (6 atoms, 1,950 three-phonon q-points): 4.3 min on 16 vCPUs (Intel Xeon).", "Together these used 22 vCPU-hours."]}}